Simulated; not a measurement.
{"formula": "ZnP2", "space_group": "P4_32_12", "property": "point defect", "of": {"defect": "interstitial H"}, "method": {"name": "HSE06 supercell at one k-point, with the atoms held where r²SCAN left them after a search in PBEsol, and corrected for its size", "program": "VASP 6.6.1, with our DFT code for the band gap and the permittivities, and pydefect 0.10.1 for the correction", "known_error": "This sort of defect wasn't checked systematically, but donors' levels deeper than 0.1 eV were 0.3 eV from measured ones on average, and anion vacancies' 0.5 eV."}, "notes": ["Charges from +1 to −1 were calculated, in a supercell of 96 atoms whose images lie 10.1 Å apart. There, at one mean-value k-point, away from Γ, VASP relaxed 14 defect structures with PBEsol, and then, with r²SCAN, the best at each charge that the defect held. A relaxation stops, often at its first step in the second functional, once it is predicted to gain under 4 meV more in the first or 8 meV in the second, and that gain is counted. One that runs out of steps may have up to 50 meV left. The size correction (after Kumagai and Oba) uses a static permittivity of 9.5 to 10.2 by axis.", "Only its likeliest places were calculated, so a lower one may have been missed. Only the nearest neighbours are listed, so longer bonds may be left out.", "The remaining notes are on the crystal's structure and ground state.", "The gap in r²SCAN is typically 20 to 30% too narrow, by our tests."], "structure": {"cell": {"a": 5.059, "c": 18.432}, "sites": [["Zn", "8b", 0.1374, 0.3457, 0.1991], ["P", "8b", 0.0087, 0.0178, 0.374], ["P", "8b", 0.1808, 0.6967, 0.441]], "relaxed_in": "r²SCAN", "starting_structure": "a measured one from the Crystallography Open Database"}, "values": {"host_band_gap_eV": 2.15, "stable_charges": [1, -1], "transition_levels": [{"charges": "+1/-1", "above_valence_band_eV": 1.54, "below_conduction_band_eV": 0.61}]}, "ground_state": {"method": "r²SCAN", "program": "our DFT code", "energy_above_hull_meV_per_atom": 0, "magnetic_order": "none"}, "notes_on_the_results": {"notes": ["VASP then ran HSE06 on three of the defect's structures and on the perfect cell, with the atoms held. Those are the states that were stable in r²SCAN or might become so, and the hybrid hasn't tested any other charge. The valence-band top is the perfect cell's highest level, moved by r²SCAN's step from its k-point to the true top, and the gap of 2.1 eV is HSE06's by our DFT code.", "As the Fermi level rises through the gap, the defect's charge goes from +1 to −1. (+1/−1) lies 1.54 eV above the valence-band top and 0.61 eV below the conduction-band bottom. It takes more than one electron at once (negative U), and there the charge 0 lies 0.46 eV higher.", "Counting from the valence-band top, the study from r²SCAN's energies, in the same gap, has (+1/−1) at 1.49 eV.", "At a charge of +1, it has 1 P at 1.40 Å. At a charge of −1, it has 1 P at 1.50 Å."]}, "run_times": {"this_property": ["Our DFT code, r²SCAN single point (24 atoms, 32 k-points): 16 s on 4 vCPUs (AMD EPYC).", "Our DFT code, HSE06 single point with band energies (24 atoms, 36 k-points, bands at 1 k-point): 2.8 min on 16 vCPUs (AMD EPYC).", "Our DFT code, r²SCAN single point with band energies (24 atoms, 36 k-points, bands at 4 k-points): 17 s on 4 vCPUs (AMD EPYC).", "Our DFT code, r²SCAN DFPT Γ-point phonons, permittivity and Born charges with their ground state (24 atoms, 32 k-points, further k-points of its own for the field's response): 2.4 min on 16 vCPUs (AMD EPYC).", "pydefect, finite-size charge corrections, 16 runs: 2 to 5 s each on 4 vCPUs (AMD EPYC), summing to 63 s.", "Its runs, timed or not, include those on the perfect crystal, and the semilocal search for the defect's structures."]}}